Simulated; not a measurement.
{"formula": "CaZrSe3", "space_group": "P6_3/mmc", "property": "optical response and colour of a metal", "method": {"name": "r²SCAN+rVV10", "program": "dft", "known_error": "In our tests on 21 metals, its reflectance near 633 nm missed the measured one by 4 percentage points in the median, but by 19 to 28 in copper, TiN and AuAl₂, and in an earlier test by 38 in VN."}, "notes": ["The spectrum is that of independent particles, without local fields or spin–orbit coupling. The free electrons' damping isn't calculated, but taken as 0.1 eV. The transitions between bands are smeared by 0.1 eV, and their lifetimes, which would smooth peaks and dips, are left out.", "A reflectance is a flat surface's at normal incidence, and the colour is that of its mirror reflection in daylight. They and ε are means over polarisations. The film is free-standing and has that mean ε, and the sunlight is AM1.5G. The sphere is far smaller than the wavelength, and a value for a range is a mean over photon energy. The dip is the lowest clear local minimum from 390 to 750 nm, and its place is only rough."], "caution": "Some of these results are doubtful; see the notes after them.", "values": {"unscreened_plasma_energy_of_free_electrons_eV": null, "polarisation_of_plasmon_and_onset": "none, as they are those of the mean ε", "lowest_plasmon_eV": null, "interband_onset_eV": null, "reflectance_percent": {"450 nm": 30, "550 nm": 36, "633 nm": 33, "650 nm": 33}, "permittivity_at_633_nm": {"ε1": 11, "ε2": 6.4}, "dip_in_reflectance": {"wavelength_nm": 460, "reflectance_percent": 30}, "interband_ε2": {"0.5 eV": 8.9, "0.75 eV": 5.7, "1 eV": 12, "1.25 eV": 6.1, "1.5 eV": 4.0, "2 eV": 6.8, "3 eV": 6.7, "5 eV": 7.3}, "colour_CIELAB": {"L*": 65, "a*": -3, "b*": 7, "C*": 7}, "sunlight_absorbed_by_an_opaque_piece_percent": 68, "daylight_through_a_10_nm_film_percent": 43, "width_of_hyperbolic_range_eV": 0.0, "absorption_of_a_small_sphere_in_water_um2_per_um3": {"400 to 700 nm": 11, "700 to 1350 nm": 4.5}, "mean_interband_ε2_from_800_to_2500_nm": 7.2}, "structure": {"cell": {"a": 6.955, "c": 6.34}, "sites": [["Ca", "2c", "1/3", "2/3", 0.25], ["Zr", "2a", 0, 0, 0], ["Se", "6h", 0.8226, 0.6452, 0.25]], "relaxed_in": "r²SCAN+rVV10", "starting_structure": "a guess, made by putting other elements into a known structure and scaling its cell"}, "ground_state": {"method": "r²SCAN+rVV10", "program": "dft", "energy_above_hull_meV_per_atom": 367, "magnetic_order": "none"}, "notes_on_the_results": {"notes": ["In this method it is a semimetal, whose few free carriers depend on how the Fermi level is smeared. Their plasma energy comes out about 0.7 eV (0.8 across c and 0.7 along c), which is too rough to count as a value, and the plasmon gets none either.", "Up to 8 eV, the mean ε₂ of the transitions between bands has 5 peaks, of which the lowest in energy and the most prominent are 12 at 1.0 eV, 9.7 at 2.3 eV, 11 at 3.8 eV and 8.5 at 4.6 eV. It is already over 1 at 0.3 eV, the lowest energy that is looked at, so no onset is given.", "At 633 nm, depending on the polarisation, it reflects 34% across c and 31% along c, a contrast of 4 points by the unrounded values.", "Between 0.5 and 5 eV, a small sphere of it in water absorbs with its most prominent peak at 1.36 eV, where its cross-section for each volume is 6.7 μm² per μm³ and ε is 0.92 + 6.8i for the polarisation that absorbs most. By 5 eV that cross-section has risen further, to 47. The sphere's plasmon needs ε₁ near −3.5 and a small ε₂.", "From 4.87 eV to 5.66 eV, ε₁ is negative for one polarisation and positive for another, and that is the widest of several such stretches. But to count as hyperbolic it has to be larger in size than ε₂ in both, and no such range is 0.05 eV wide. Within that stretch it comes nearest at 5.04 eV, where ε is 2.9 + 6.6i across c and −1.9 + 8.4i along c.", "The remaining notes are on the crystal's structure and ground state.", "The ground state's bands, in r²SCAN+rVV10, touch or overlap only slightly, and that functional can close a real gap."]}, "run_times": {"this_property": ["r²SCAN+rVV10 single point with independent-particle optics (10 atoms, 7×7×7 k-mesh, 93 empty bands): 56 min on 4 vCPUs (AMD EPYC)."]}}